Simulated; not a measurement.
{"formula": "Sc4TiAs5", "space_group": "I4/m", "property": "orbital make-up of the electronic states", "method": {"name": "r²SCAN, with Löwdin's projections of the states", "program": "our DFT code", "known_error": "In our tests on 61 crystals, our DFT code and VASP agreed within 0.05 eV on a centre and 1 point on a share nine times in ten, but another choice of orbitals often changes a share by 10 to 60% of itself, and typically moves a centre by 0.1 eV, or by 0.3 for an early metal's d and 0.7 for a metal's p."}, "notes": ["Our DFT code projects the states on free atoms' orbitals, made orthogonal by Löwdin's method, and our own script averages over energy, so counts and shares are approximate.", "A shell's centre is the mean energy of the middle 80% of its filled states, over all its element's atoms, and its marks are the means around their 10% and 90% points. Its count includes its share of the bonds, so a formally empty shell has one too.", "Energies are from the Fermi level, and states are counted down to −17 eV. A shell may have gaps between its marks, so its centre is a mean and needn't be a level. Weight in a distant band can pull a mark far out, and the centre too.", "Densities of states are of both spins, and are converged to about 5%, except beside narrow peaks and in dips. Those at the Fermi level are averaged over about 0.1 eV, so beside a steep edge they take in its tail.", "The rest of the states lies in shells that aren't named, such as most elements' outer s, or in no orbital, as between the atoms. Most metals' empty p shells aren't projected on, so their neighbours' counts and shares take in part of that weight.", "The d shell of Sc is wide enough to take in part of the neighbours' states, so its weight in the filled states and at the Fermi level can be too high."], "structure": {"cell": {"a": 8.546, "c": 5.408}, "sites": [["Sc", "8h", 0.1996, 0.4029, 0], ["Ti", "2a", 0, 0, 0], ["As", "2b", 0, 0, 0.5], ["As", "8h", 0.0981, 0.7075, 0]], "relaxed_in": "r²SCAN", "starting_structure": "a calculated one from the Alexandria database"}, "values": {"filled_shells": {"Sc 3d": {"electrons_per_atom": 1.8, "centre_eV": null, "lower_mark_eV": null, "upper_mark_eV": -1.1}, "Ti 3d": {"electrons_per_atom": 2.8, "centre_eV": -2.67, "lower_mark_eV": -5.9, "upper_mark_eV": -0.5}, "As 4s": {"electrons_per_atom": 1.6, "centre_eV": -11.19, "lower_mark_eV": -11.9, "upper_mark_eV": -10.2}, "As 4p": {"electrons_per_atom": 4.0, "centre_eV": -3.15, "lower_mark_eV": -4.7, "upper_mark_eV": -1.7}}, "states_at_the_fermi_level_per_eV_per_atom": 0.28, "mean_states_per_eV_per_atom_in_ranges_from_the_fermi_level": {"−1.5 to 0 eV": 0.18, "−0.3 to 0 eV": 0.21, "0 to 0.3 eV": 0.43, "0 to 1.5 eV": 0.72}, "shares_at_the_fermi_level_percent": {"Ti 3d": 42, "Sc 3d": 38, "As 4p": 15, "the rest": 4}, "states_at_the_fermi_level_per_eV_per_atom_of_its_element": {"Sc 3d": 0.27, "Ti 3d": 1.2, "As 4s": 0.002, "As 4p": 0.088}}, "ground_state": {"method": "r²SCAN", "program": "our DFT code", "energy_above_hull_meV_per_atom": 29, "magnetic_order": "none"}, "notes_on_the_results": {"notes": ["Part of Sc 3d lies far down, among the s bands, which pull its lower mark down to −7.9 eV, and can pull its centre too, which comes out at −2.87 eV, so neither is given as a value.", "Within 1.5 eV of the Fermi level the density of states, per eV and atom and averaged over about 0.1 eV, is highest (1.20) at +1.30 eV. Within 1.5 eV of the Fermi level it is lowest (0.11) at −0.80 eV."]}, "run_times": {"this_property": ["Our DFT code, r²SCAN single point with density of states (10 atoms, 8×8×8 k-mesh, 15×15×15 k-mesh for the density of states): 41 s on 16 vCPUs (AMD EPYC)."]}}